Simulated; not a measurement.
{"formula": "BeS", "space_group": "P6_3mc", "property": "refractive index and optical absorption", "method": {"name": "r²SCAN by independent particles, moved to HSE06's gap, without excitons, local fields, phonons or spin–orbit coupling", "program": "dft", "known_error": "In our tests on 54 crystals with direct gaps over 1.2 eV, it missed the refractive index measured below the gap by 3% on average, while Abbe numbers were about a quarter too high, and absorption near the edge was often only half the measured."}, "notes": ["The remaining notes are on the crystal's structure and ground state.", "The gap in r²SCAN is typically 20 to 30% too narrow, by our tests."], "values": {"refractive_index_at_long_wavelengths": 2.22, "electronic_permittivity": 4.93, "refractive_index_at_589_nm": 2.28, "refractive_index_at_589_nm_by_polarisation": {"across c": 2.27, "along c": 2.28}, "birefringence_at_long_wavelengths": 0.003, "birefringence_at_589_nm": 0.003, "abbe_number": 33, "onset_of_direct_absorption_at_1_per_μm_eV": 6.11, "onset_above_band_gap_eV": 1.96, "onset_of_direct_absorption_at_10_per_μm_eV": 6.74, "direct_absorption_at_589_nm_per_μm": 0, "efficiency_of_an_ideal_solar_cell_0.5_μm_thick_by_direct_absorption_percent": 0.0}, "structure": {"cell": {"a": 3.442, "c": 56.259}, "sites": [["Be", "2a", 0, 0, 0], ["Be", "2a", 0, 0, 0.1499], ["Be", "2a", 0, 0, 0.2999], ["Be", "2b", "1/3", "2/3", 0.05], ["Be", "2b", "1/3", "2/3", 0.1999], ["Be", "2b", "1/3", "2/3", 0.3498], ["Be", "2b", "1/3", "2/3", 0.45], ["Be", "2b", "1/3", "2/3", 0.6], ["Be", "2b", "1/3", "2/3", 0.7499], ["Be", "2b", "1/3", "2/3", 0.8999], ["S", "2a", 0, 0, 0.0375], ["S", "2a", 0, 0, 0.1874], ["S", "2a", 0, 0, 0.3373], ["S", "2b", "1/3", "2/3", 0.0875], ["S", "2b", "1/3", "2/3", 0.2374], ["S", "2b", "1/3", "2/3", 0.3873], ["S", "2b", "1/3", "2/3", 0.4875], ["S", "2b", "1/3", "2/3", 0.6374], ["S", "2b", "1/3", "2/3", 0.7874], ["S", "2b", "1/3", "2/3", 0.9375]], "relaxed_in": "r²SCAN", "starting_structure": "a guess, made by putting other elements into another crystal's structure, and relaxing or resizing it with learned potentials"}, "ground_state": {"method": "r²SCAN", "program": "dft", "energy_above_hull_meV_per_atom": 0, "magnetic_order": "none"}, "notes_on_the_results": {"notes": ["Every transition is moved up by 0.56 eV, which makes the least direct gap 5.27 eV, as in HSE06. The band gap in HSE06 is 4.15 eV, and without phonons nothing is absorbed between the two.", "The transition across r²SCAN's least direct gap, at M, is forbidden or nearly so: its Kane energy 2|p|²/m is under 0.01 eV. The first transition at that point whose mean Kane energy is 1 eV or more lies 1.58 eV higher.", "Direct absorption that is under 1 per μm, but can still matter in a thick piece, begins at the least direct gap of 5.27 eV.", "Some polarisation reaches 1 per μm at 5.88 eV, and at 6.36 eV all of them do, a spread of 0.48 eV. By axis, it is first reached at 6.36 eV across c and 5.88 eV along c.", "Up to 12 eV, the mean ε₂, smoothed, has a peak of 21 at 8.1 eV.", "The onsets share the error of HSE06's gap. In our tests on crystals other than halides to which it gave 4 to 6 eV, HSE06 missed 14 measured band gaps by 0.4 eV on average, nearly always too narrow, and 28 edges of absorption by as much, either way."]}, "run_times": {"this_property": ["HSE06 single point with band energies (40 atoms, 36 k-points, bands at 2 k-points): 55 s on 16 vCPUs (AMD EPYC).", "r²SCAN single point with independent-particle optics (40 atoms, 64 k-points, 122 empty bands): 17 min on 4 vCPUs (AMD EPYC).", "r²SCAN single point with independent-particle optics (40 atoms, 64 k-points, 1 k-point for the optics, 76 empty bands): 16 s on 16 vCPUs (AMD EPYC).", "Together these used 89 vCPU-minutes."]}}